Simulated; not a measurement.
{"formula": "Mg2Ge2As3P", "space_group": "C2", "property": "surface energy and band edges", "of": {"face": "(1 0 0)", "terminations": ["MgGe, with AsP at 1.34 Å beneath it as cut", "2 As, with MgGe at 1.40 Å beneath it as cut"]}, "method": {"name": "r²SCAN on a slab", "program": "dft"}, "notes": ["The slab's two sides differ, so its energy and stress are their means, and any pair of numbers is in the order of the terminations.", "The slab is bare and stoichiometric. A learned potential (PET-OMat) chose its cut.", "The remaining notes are on the crystal's structure and ground state.", "The gap in r²SCAN is typically 20 to 30% too narrow, by our tests."], "caution": "Some of these results are doubtful; see the notes after them.", "structure": {"cell": {"a": 12.411, "b": 5.931, "c": 5.892, "beta": 117.86}, "sites": [["Mg", "4c", 0.1209, 0, 0.8637], ["Ge", "4c", 0.1235, 0.488, 0.3786], ["As", "2a", 0, 0.7149, 0], ["As", "4c", 0.2501, 0.7412, 0.727], ["P", "2b", 0, 0.2741, 0.5]], "relaxed_in": "r²SCAN", "starting_structure": "a calculated one from the Open Quantum Materials Database", "slab": {"atoms": 32, "thickness_A": 21.9, "surface_cell": {"a": 5.89, "b": 5.93, "gamma": 90.0}}}, "values": {"mean_surface_energy_J_per_m2": null, "ionisation_energy_eV": null, "electron_affinity_eV": null}, "ground_state": {"method": "r²SCAN", "program": "dft", "energy_above_hull_meV_per_atom": 12, "magnetic_order": "none"}, "notes_on_the_results": {"notes": ["Those differ slightly, which adds to the error of any difference between the runs, and can by itself fail a check.", "As cut, the slab has an electric field inside, from a polar cut or from charge that passes between its sides, and it wasn't relaxed. Another termination of this face needn't have one. Such a field tilts a slab's levels, and makes its energy depend on its thickness. So its figures are unreliable, and none is given as a value.", "The cut breaks 5.7 Ge–As (2.43 Å) and 5.7 Mg–As (2.60 to 2.61 Å) bonds per nm², for the two new faces together."], "on_the_method": {"known_error": "None applies, since it gives no value."}}, "run_times": {"this_property": ["The learned potential PET-OMat, first guess at the structure, which DFT may not use (8 atoms): 10 s on 4 vCPUs (Intel Xeon).", "The learned potential PET-OMat, screening and relaxations of candidate slabs, 4 runs (at most 128 atoms): from 40 s (1 face) to 5.1 min (15 faces) on 16 vCPUs (AMD EPYC), summing to 7.8 min.", "r²SCAN relaxation in a fixed cell, 2 runs (48 atoms, cell with vacuum): 1.8 min (3 k-points, 6 steps) and 2.1 min (6 k-points, 7 steps) on 4 vCPUs.", "r²SCAN relaxation in a fixed cell, 4 runs (cell with vacuum): from 71 s (48 atoms, 6 k-points, 6 steps) to 2.2 min (64 atoms, 12 k-points, 6 steps) on 16 vCPUs (AMD EPYC), summing to 6.8 min.", "r²SCAN single point, 8 runs: from 13 s (8 atoms, 60 k-points) to 2.7 min (48 atoms, 10 k-points, cell with vacuum) on 4 vCPUs, summing to 7.9 min.", "r²SCAN single point, 16 runs: from 21 s (16 atoms, 105 k-points) to 4.1 min (64 atoms, 40 k-points, cell with vacuum) on 16 vCPUs (AMD EPYC), summing to 20 min.", "r²SCAN single point with band energies, 3 runs (cell with vacuum): from 2.7 min (64 atoms, 15 k-points, bands at 17 k-points) to 3.1 min (72 atoms, 10 k-points, bands at 18 k-points) on 16 vCPUs (AMD EPYC), summing to 8.8 min.", "r²SCAN single point with band energies, 2 runs (8 atoms, bands at 1 k-point): 10 s (42 k-points) and 12 s (75 k-points) on 4 vCPUs (AMD EPYC).", "HSE06 single point with band energies (8 atoms, 75 k-points, bands at 3 k-points): 48 s on 16 vCPUs (Intel Xeon).", "HSE06 single point, 2 runs (48 atoms, cell with vacuum): 59 min (6 k-points) and 60 min (3 k-points) on 16 vCPUs (AMD EPYC).", "HSE06 single point (48 atoms, 6 k-points, cell with vacuum): 3.0 min on 16 vCPUs (AMD EPYC).", "Together these used 45 vCPU-hours.", "These runs were for 5 cuts of its faces together."]}}